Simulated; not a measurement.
{"guest": "N", "face": "Pt(111)", "about": "N in place of Pt, from the face inwards. That bears on whether it gathers at the face of a growing film of Pt, or is buried in it.", "method": "Plane-wave PAW DFT in VASP 6.6.1, with its usual datasets at 450 eV. rev-vdW-DF2 made the structures, from the proposals of the learned potential PET-MAD. RPBE, BEEF-vdW and r²SCAN+rVV10 are single points on those, with all lengths scaled to each one's own lattice. The face is an ideal one, in a small cell with no other defect, and energies are electronic unless they say otherwise. The slab is Pt42, 11.4 Å thick with its lowest 14 atoms held, in a cell of 0.47 nm² by 24.9 Å. Its k-mesh is 3×3 for structures and 5×5 for energies, which are extrapolated from a Gaussian smearing of 0.2 eV, and have a dipole correction. The slab's runs have no spin, and each state was tested for a magnet from one start in rev-vdW-DF2. Against rev-vdW-DF2's, lengths are +1.0% in RPBE, +1.1% in BEEF-vdW, -0.4% in r²SCAN+rVV10. The guest is counted from NH3 less 3/2 H2, in the gas, and the atom that it replaces from solid Pt.", "search": "One Pt atom was replaced in each of 3 of its planes. At each site, PET-MAD relaxed 32 starts up to 1.5 Å off the site, and DFT the lowest one or two that stayed within 2.4 Å of it and left the other atoms on theirs. Any structure in which whole planes of the film had slid was set aside, even if lower, since these values are for the unfaulted film. The guest may be lower between the atoms, on top of the face, or where a neighbour has filled the site, none of which is sought here, and nor is any barrier.", "known_errors": ["Our check against measurements, mostly quoted ones, had only lone atoms in pure metals, with no halogen and only two on a lattice site. It added the interstitials' zero-point energies. For the deepest H's energy against the enthalpy of solution in the bulk, in 14 cases (H), rev-vdW-DF2 was off by a mean 0.11 eV (24% of their mean size), and by 21% in the changes between them, which met our mark. The first figure is 42% in RPBE, 52% in BEEF-vdW and 23% in r²SCAN+rVV10. For the face's state against the deepest, beside the enthalpy of segregation, in 15 cases (C, S, Si and H), rev-vdW-DF2 was off by a mean 0.29 eV (23% of their mean size), and by 56% in the changes between them, which missed our mark. The first figure is 25% in RPBE, 25% in BEEF-vdW and 30% in r²SCAN+rVV10. Those on a lattice site were off by 0.70 eV (50%) and 0.75 eV (79%), against measurements that we had marked beforehand as weak.", "In random samples, the differences between a case's states and tops moved by a mean 0.01 eV (1% of their mean size) and at most 0.10 eV, in 174 cases, with two more k-points each way in rev-vdW-DF2. Lone atoms' formation energies then moved by a mean 0.01 eV (1% of their mean size) and at most 0.14 eV, in 171 cases. The Bader charges' grid wasn't tested.", "Our DFT code, a second code with its own datasets, differed on the energies between states and tops by a mean 0.02 eV (1% of their mean size) and at most 0.14 eV, in 122 cases, and in r²SCAN+rVV10 by a mean 0.02 eV (1% of their mean size) and at most 0.15 eV, in 122 cases. It didn't repeat the formation energies.", "On lattice sites, a larger slab moved those differences in rev-vdW-DF2 by a mean 0.11 eV (13% of their mean size) and at most 0.53 eV, in 18 cases, and the formation energies by a mean 0.09 eV (5% of their mean size) and at most 0.59 eV, in 20 cases.", "Between the atoms, a larger slab moved those differences in rev-vdW-DF2 by a mean 0.08 eV (4% of their mean size) and at most 0.37 eV, in 9 cases, and the formation energies by a mean 0.05 eV (4% of their mean size) and at most 0.20 eV, in 9 cases.", "With three times the starts, on the same potential, 1 of 119 states and 1 of 15 tops were new or over 0.05 eV lower."], "sites": [{"site_under_the_outermost_atoms_Å": 0.0, "the_guest_lies": "beside or over the vacancy, rather than in it", "formation_energy_eV": {"rev-vdW-DF2": 2.39, "RPBE": 2.48, "BEEF-vdW": 2.36, "r²SCAN+rVV10": 2.53, "range": "0.17 eV, 7% of their mean size", "signs": "agree"}, "energy_over_that_at_4.6_Å_eV": {"rev-vdW-DF2": -0.92, "RPBE": -0.95, "BEEF-vdW": -0.93, "r²SCAN+rVV10": -0.81, "range": "0.14 eV, 16% of their mean size", "signs": "agree"}, "in_rev-vdW-DF2": {"move_off_the_site_Å": 2.22, "height_over_the_clean_face's_outermost_atoms_Å": 1.11, "nearest_neighbours_Å": {"Pt": [1.84, 1.84]}, "bader_charge_e": -0.47, "largest_move_of_a_film_atom_Å": 0.19, "it_and_its_neighbours_Å": "N 0.00 0.00 1.11; Pt -1.56 -0.11 0.14; Pt 1.25 0.88 0.07"}}, {"site_under_the_outermost_atoms_Å": 2.3, "the_guest_lies": "beside or over the vacancy, rather than in it", "formation_energy_eV": {"rev-vdW-DF2": 3.2, "RPBE": 3.29, "BEEF-vdW": 3.17, "r²SCAN+rVV10": 3.18, "range": "0.12 eV, 4% of their mean size", "signs": "agree"}, "energy_over_that_at_4.6_Å_eV": {"rev-vdW-DF2": -0.11, "RPBE": -0.14, "BEEF-vdW": -0.12, "r²SCAN+rVV10": -0.16, "range": "0.05 eV, 38% of their mean size", "signs": "agree"}, "in_rev-vdW-DF2": {"move_off_the_site_Å": 1.4, "height_over_the_clean_face's_outermost_atoms_Å": -1.7, "nearest_neighbours_Å": {"Pt": [1.92, 1.94, 1.95]}, "bader_charge_e": -0.49, "largest_move_of_a_film_atom_Å": 0.28, "it_and_its_neighbours_Å": "N 0.00 0.00 -1.70; Pt -0.06 0.16 0.22; Pt -1.75 0.55 -2.32; Pt 1.04 1.51 -2.35"}}, {"site_under_the_outermost_atoms_Å": 4.6, "the_guest_lies": "beside or over the vacancy, rather than in it", "formation_energy_eV": {"rev-vdW-DF2": 3.31, "RPBE": 3.44, "BEEF-vdW": 3.29, "r²SCAN+rVV10": 3.34, "range": "0.15 eV, 4% of their mean size", "signs": "agree"}, "in_rev-vdW-DF2": {"move_off_the_site_Å": 1.22, "height_over_the_clean_face's_outermost_atoms_Å": -3.36, "nearest_neighbours_Å": {"Pt": [1.95, 1.95, 1.95]}, "bader_charge_e": -0.53, "largest_move_of_a_film_atom_Å": 0.09, "it_and_its_neighbours_Å": "N 0.00 0.00 -3.36; Pt -1.11 -1.26 -2.36; Pt -0.53 1.59 -2.36; Pt 1.64 -0.33 -2.36"}}], "doubts": ["Some of these results are doubtful; see the notes after them."], "notes_on_the_results": {"doubts": ["The state at 0.0 Å isn't the lowest that was found. A structure with one of the film's atoms moved by over 1.5 Å lies 0.64 eV lower, in rev-vdW-DF2 on the structures' mesh, and such structures weren't sought for themselves.", "The state at 2.3 Å isn't the lowest that was found. A structure with the guest over 2.4 Å from the site lies 1.49 eV lower, in rev-vdW-DF2 on the structures' mesh, and such structures weren't sought for themselves."]}, "run_times": ["rev-vdW-DF2 single points on a crystal at several volumes in VASP (1 atoms): 353 s on 16 vCPUs (Intel Xeon).", "RPBE single points on a crystal at several volumes in VASP (1 atoms): 21 s on 16 vCPUs (AMD EPYC).", "BEEF-vdW single points on a crystal at several volumes in VASP (1 atoms): 467 s on 16 vCPUs (AMD EPYC).", "r²SCAN+rVV10 single points on a crystal at several volumes in VASP (1 atoms): 132 s on 16 vCPUs (AMD EPYC).", "a search with the learned potential PET-MAD, 4 runs (42 atoms): 36 to 80 s each on 16 vCPUs (AMD EPYC).", "rev-vdW-DF2 relaxation of a slab in VASP, with the learned potential PET-MAD choosing the steps, 10 runs (42 atoms): 311 to 508 s each on 16 vCPUs (AMD EPYC, Intel Xeon).", "rev-vdW-DF2 single point on a slab in VASP, with Bader's charges by critic2, 5 runs (42 atoms): 303 to 467 s each on 16 vCPUs (AMD EPYC, Intel Xeon).", "RPBE, BEEF-vdW and r²SCAN+rVV10 single points on a slab in VASP, 4 runs (42 atoms): 2,097 to 3,861 s each on 16 vCPUs (AMD EPYC, Intel Xeon).", "rev-vdW-DF2 test for spin in VASP, 4 runs (42 atoms): 726 to 3,021 s each on 16 vCPUs (AMD EPYC, Intel Xeon).", "rev-vdW-DF2 relaxation of a molecule, and its single points in four functionals, in VASP, 2 runs (2 to 4 atoms): 132 to 197 s each on 16 vCPUs (AMD EPYC, Intel Xeon)."]}